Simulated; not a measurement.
{"formula": "Ba2BiAlO6", "space_group": "R-3m", "property": "band gap", "method": {"name": "HSE06, without phonons or spin–orbit coupling, but for the values that name the coupling", "program": "dft", "known_error": "In our tests on 150 semiconductors to which it gave 1 to 4 eV, HSE06 missed the measured gap by 0.3 eV on average, and was up to about 1 eV too narrow in ionic ones."}, "notes": ["The change that spin–orbit coupling makes to the gap is from HSE06 made self-consistent with it."], "values": {"band_gap_eV": 2.35, "gap_type": "direct", "valence_top_at": "Γ", "conduction_bottom_at": "Γ", "least_direct_gap_eV": 2.35, "band_gap_with_spin_orbit_eV": 2.39, "least_direct_gap_with_spin_orbit_eV": 2.39}, "structure": {"cell": {"a": 5.834, "c": 28.952}, "sites": [["Ba", "6c", 0, 0, 0.1318], ["Ba", "6c", 0, 0, 0.284], ["Bi", "6c", 0, 0, 0.4074], ["Al", "3a", 0, 0, 0], ["Al", "3b", 0, 0, 0.5], ["O", "18h", 0.1511, 0.8489, 0.4588], ["O", "18h", 0.1567, 0.8433, 0.0385]], "relaxed_in": "r²SCAN", "starting_structure": "a calculated one from the Alexandria database"}, "ground_state": {"method": "r²SCAN", "program": "dft", "energy_above_hull_meV_per_atom": 54, "band_gap_eV": 1.37, "band_gap_with_spin_orbit_eV": 1.4, "magnetic_order": "none"}, "run_times": {"this_property": ["HSE06 single point with band energies (20 atoms, 64 k-points, bands at 2 k-points): 36 s on 16 vCPUs (AMD EPYC).", "HSE06 single point (20 atoms, 16 k-points): 8 s on 16 vCPUs (AMD EPYC).", "HSE06+SOC single point (20 atoms, 16 k-points): 51 s on 16 vCPUs (AMD EPYC).", "Together these used 25 vCPU-minutes."]}}